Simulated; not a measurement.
{"formula": "CaZn(CO3)2", "space_group": "R-3", "property": "point defect", "of": {"defect": "V on Zn's site"}, "method": {"name": "r²SCAN supercell at one k-point, searched from several starting structures in PBEsol, corrected for its size, and set against HSE06's band edges", "program": "VASP 6.6.1, with our DFT code for the band edges and the permittivity, and pydefect 0.10.1 for the correction", "known_error": "Twenty-nine levels of Ti to Cu, nearly all in tetrahedral semiconductors, were 0.2 eV from measured ones on average, but both in gaps of over 3.5 eV were 0.8 too high; formation energies were 0.5 eV off for Schottky and Frenkel pairs, nearly all in halides, and a like calculation of neutral oxygen vacancies was 0.8 eV off."}, "notes": ["Charges from +3 to −1 were calculated, in a supercell of 80 atoms whose images lie 9.6 Å apart. There, at one mean-value k-point, away from Γ, VASP relaxed 25 defect structures with PBEsol, and then, with r²SCAN, the best at each charge that the defect held. A relaxation stops, often at its first step in the second functional, once it is predicted to gain under 4 meV more in the first or 8 meV in the second, and that gain is counted. One that runs out of steps may have up to 50 meV left. The size correction (after Kumagai and Oba) uses a static permittivity of 8.0 to 9.9 by axis.", "Only the nearest neighbours are listed, so longer bonds may be left out.", "The remaining notes are on the crystal's structure and ground state.", "The gap in r²SCAN is typically 20 to 30% too narrow, by our tests."], "caution": "Some of these results are doubtful; see the notes after them.", "structure": {"cell": {"a": 4.812, "c": 16.017}, "sites": [["Ca", "3a", 0, 0, 0], ["Zn", "3b", 0, 0, 0.5], ["C", "6c", 0, 0, 0.2423], ["O", "18f", 0.0275, 0.2799, 0.2436]], "relaxed_in": "r²SCAN", "starting_structure": "a calculated one from the Materials Project"}, "values": {"stable_charges": null, "transition_levels": null, "formation_energy_with_fermi_level_at_valence_band_top_eV": null, "formation_energy_with_fermi_level_in_mid_gap_eV": null}, "ground_state": {"method": "r²SCAN", "program": "our DFT code", "energy_above_hull_meV_per_atom": 1, "magnetic_order": "none"}, "notes_on_the_results": {"notes": ["The band edges are HSE06's, by our DFT code, 6.2 eV apart. Aligned by the mean electrostatic potential, HSE06's valence-band top lies 0.94 eV below r²SCAN's, and its conduction-band bottom 0.48 eV above r²SCAN's, whose gap is 4.75 eV with the supercell's settings. Unless it is said below, a deep level stays put while those edges move, so its depth changes by that edge's shift.", "The defect's levels aren't settled, since at a charge of +3 and +2 a run didn't finish or didn't settle.", "The study goes on without counting those runs of the defect, so none of the numbers below is settled. As the Fermi level rises through the gap, the defect's charge goes from +3 to +2, then +1, then 0, then −1. (+3/+2) lies 0.08 eV above the valence-band top and 6.10 eV below the conduction-band bottom. (+2/+1) lies 1.15 eV above the valence-band top and 5.03 eV below the conduction-band bottom. (+1/0) lies 3.26 eV above the valence-band top and 2.92 eV below the conduction-band bottom. (0/−1) lies 5.73 eV above the valence-band top and 0.45 eV below the conduction-band bottom.", "At a charge of +3, it has 6 O at 1.90 Å, where Zn had 6 O at 2.10 Å. At a charge of +2, with one unpaired electron and 86% of the atoms' spin on one V, it has 6 O at 1.93 to 1.99 Å, where Zn had 6 O at 2.10 Å. At a charge of +1, with two unpaired electrons and 97% of the atoms' spin on one V, it has 6 O at 2.01 to 2.05 Å, where Zn had 6 O at 2.10 Å. At a charge of 0, with three unpaired electrons and 96% of the atoms' spin on one V, it has 6 O at 2.12 Å, where Zn had 6 O at 2.10 Å. At a charge of −1, with four unpaired electrons and 78% of the atoms' spin on one V, it has 6 O at 2.07 to 2.14 Å, where Zn had 6 O at 2.10 Å.", "Formation energy, not settled: 0.49 eV with the Fermi level in mid-gap (−3.82 eV at the valence-band top and 0.21 eV at the conduction-band bottom), under the conditions of growth that favour the defect most, with chemical potentials, counted from the elements at 0 K, of −3.80 eV for V and −1.73 eV for Zn, in equilibrium with elemental C, solid ZnCO₃ from the Materials Project, solid CO₂ from the Materials Project and solid V₈O₁₅ from the Materials Project. Where the energy is below zero, the defect would form until it had moved the Fermi level.", "At a charge of 0 the defect can capture a hole from the valence-band top, which frees 3.26 eV. Its luminescence isn't settled, since its levels aren't, so these numbers are only for information. The atoms then move, by 1.6 amu^½ Å in mass-weighted distance, and give 1.03 eV to phonons, so the emission peaks at 2.22 eV. Of that relaxation, 0.46 eV is the correction for the cell's size, mostly for the ions' polarisation beyond it. The motion and its forces are only those within the cell. By the forces that set off that motion, the phonons' mean energy is 101 meV, and so the Huang–Rhys factor is 10. That makes the band 0.76 eV wide at half its height in the cold, and 0.78 eV at 300 K. The two states' parabolas cross 1.2 eV up, which is the classical barrier to capture without light. Any error in HSE06's gap passes into these energies.", "At a charge of +3 and +2 at least one starting structure didn't settle, or rearranged the whole cell, and is left out. Where V has a partly filled d or f shell, its levels are less sure, since r²SCAN misplaces such a shell. That near the valence-band top, and at so high a charge, (+3/+2) may not lie in the gap at all, given the error of the correction for the cell's size."]}, "run_times": {"this_property": ["Our DFT code, r²SCAN single point (10 atoms, 98 k-points): 5 s on 4 vCPUs (AMD EPYC).", "Our DFT code, HSE06 single point with band energies (10 atoms, 4×4×4 k-mesh, bands at 2 k-points): 18 s on 16 vCPUs (AMD EPYC).", "Our DFT code, r²SCAN single point with band energies (10 atoms, 196 k-points, bands at 4 k-points): 7 s on 4 vCPUs (AMD EPYC).", "Our DFT code, r²SCAN DFPT Γ-point phonons, permittivity and Born charges with their ground state (10 atoms, 98 k-points, further k-points of its own for the field's response): 14 s on 16 vCPUs (AMD EPYC).", "pydefect, finite-size charge corrections, 22 runs: 2 to 3 s each on 4 vCPUs (AMD EPYC), summing to 45 s.", "Its runs, timed or not, include those on the perfect crystal, and any on an element, but not those behind its hull of competing phases."]}}